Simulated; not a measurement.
{"formula": "Ba2Pt4AgSb3", "space_group": "P-4m2", "property": "Mössbauer parameters", "of": {"nucleus": "121Sb"}, "method": {"name": "r²SCAN", "program": "dft", "known_error": "In our tests its isomer shifts missed 16 measured ones by 0.5 mm/s on average, and its quadrupole couplings missed 83 measured ones of various elements, three of them Sb's, by 10% in the median."}, "notes": ["The parameters are for atoms at rest. Velocities are for the γ ray of 37.13 keV. The coupling is eQVzz, for the ground level's tabulated quadrupole moment Q of −543 mb (Stone, IAEA, INDC(NDS)-0833, 2021). A site's number counts its element's sites in the structure's order.", "The isomer shift is against InSb, from the density at the nucleus by a straight line that is fitted to the measured shifts of 16 sites. In our tests that line put InSb itself at +0.47 mm/s, and not at zero. How well it ranks similar crystals hasn't been tested.", "Spin–orbit coupling is left out, which can move the gradients at and beside Pt and Sb. In our tests it moved some heavy elements' by next to nothing, and Bi's in Bi₂Se₃ by over half."], "values": {"sites": {"Sb1": {"isomer_shift_mm_per_s": 0.94, "quadrupole_coupling_mm_per_s": 2.44, "Vzz_1e21_V_per_m2": -5.56, "asymmetry": 0, "Vzz_axis": "along c"}, "Sb2": {"isomer_shift_mm_per_s": 1.24, "quadrupole_coupling_mm_per_s": -0.54, "Vzz_1e21_V_per_m2": 1.23, "asymmetry": 0.39, "Vzz_axis": "at right angles to c"}}, "mean_isomer_shift_mm_per_s": 1.14}, "structure": {"cell": {"a": 4.741, "c": 10.586}, "sites": [["Ba", "2g", 0, 0.5, 0.2527], ["Pt", "1a", 0, 0, 0], ["Pt", "1b", 0.5, 0.5, 0], ["Pt", "2g", 0, 0.5, 0.6262], ["Ag", "1c", 0.5, 0.5, 0.5], ["Sb", "1d", 0, 0, 0.5], ["Sb", "2g", 0, 0.5, 0.8762]], "relaxed_in": "r²SCAN", "starting_structure": "a calculated one from the Alexandria database"}, "ground_state": {"method": "r²SCAN", "program": "dft", "energy_above_hull_meV_per_atom": 0, "magnetic_order": "none"}, "notes_on_the_results": {"notes": ["By Löwdin's projections, Sb1's valence shell holds 1.57 s and 3.54 p electrons, of which the p orbital along the axis of Vzz holds 1.18 electrons, and the two across it 1.18 each on average; Sb2's valence shell holds 1.56 s and 3.38 p electrons, of which the p orbital along the axis of Vzz holds 1.12 electrons, and the two across it 1.13 each on average. These counts move charge from anions to cations, so they compare only between sites with like neighbours, and to about 0.03 electron. In our tests an imbalance of under 0.2 electron followed the gradient poorly. In a few test crystals an s electron was worth about −19 mm/s of shift, and a p electron +1."]}, "run_times": {"this_property": ["r²SCAN single point with electric field gradients (10 atoms, 1,620 k-points): 32 s on 16 vCPUs (AMD EPYC).", "r²SCAN single point with electric field gradients (10 atoms, 768 k-points): 59 s on 4 vCPUs (AMD EPYC).", "r²SCAN single point (10 atoms, 384 k-points): 52 s on 4 vCPUs (AMD EPYC).", "Together these used 16 vCPU-minutes."]}}